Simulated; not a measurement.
{"formula": "Ge2SiF8", "space_group": "C2/m", "property": "relaxed structure and formation energy", "method": {"name": "r²SCAN+rVV10", "program": "dft", "known_error": "On layered crystals in our tests, it missed measured formation enthalpies by 0.08 eV per atom and volumes by 1.9% on average; but in 131 F-rich crystals, r²SCAN+rVV10, mostly without a U, made every volume smaller than the measured one, by 6% on average. Its competing phases and elements may have used any of our builds. Put on one zero, their energies agreed within 0.13 meV per atom in nine of ten, but about one magnetic run in fifty ended in another state."}, "notes": ["A learned potential took the relaxation's first steps, and DFT finished it. No distortion of lower symmetry was looked for, except any that an order of spins or orbitals brings, so the crystal may be unstable against one.", "The hull is built from a list of measured and predicted phases of these elements, in the same method. Most of those were relaxed by a learned potential and then loosely by DFT, which in a few left the potential's cell as it was.", "A label such as F1 counts that element's sites, in the structure's order.", "The formation energy is relative to diamond Ge, diamond Si and F₂ molecules.", "Our list of phases has no other structure of this formula, so none was compared.", "The gap of a halide in r²SCAN+rVV10 is typically 25 to 35% too narrow, by our tests."], "structure": {"cell": {"a": 9.066, "b": 6.766, "c": 4.989, "beta": 105.77}, "sites": [["Ge", "4i", 0.3525, 0, 0.7327], ["Si", "2a", 0, 0, 0], ["F", "4i", 0.1136, 0, 0.7821], ["F", "4i", 0.3989, 0, 0.1208], ["F", "8j", 0.112, 0.1762, 0.1988]], "relaxed_in": "r²SCAN+rVV10", "before_relaxation": {"source": "a calculated one from the Alexandria database", "space_group": "C2/m", "cell": {"a": 9.494, "b": 6.912, "c": 5.077, "beta": 107.94}, "sites": [["Ge", "4i", 0.3486, 0, 0.7428], ["Si", "2a", 0, 0, 0], ["F", "4i", 0.1138, 0, 0.7981], ["F", "4i", 0.4119, 0, 0.1432], ["F", "8j", 0.1092, 0.1755, 0.2095]]}}, "values": {"formation_energy_eV_per_atom": -2.728, "energy_above_hull_meV_per_atom": 30, "cohesive_energy_eV_per_atom": 4.55, "band_gap_eV": 5.24, "gap_is_direct": false, "least_direct_gap_eV": 5.25, "density_g_per_cm3": 3.67, "volume_Å3_per_atom": 13.39, "magnetic_order": "none", "dimensions_of_bonding": 2, "is_polar": false, "nearest_neighbours_Å": {"Si–F": 1.69, "Ge–F": 1.87}, "neighbours": {"Ge": "5 F (1 at 1.87 and 4 at 2.17 to 2.25 Å)", "Si": "6 F (2 at 1.69 and 4 at 1.70 Å) [SiF₆ octahedron]", "F1": "1 Si at 1.69 Å and 1 Ge at 2.25 Å (Si–F–Ge 148°)", "F2": "2 Ge at 1.87 and 2.17 Å (106° apart)", "F3": "1 Si at 1.70 Å and 1 Ge at 2.23 Å (Si–F–Ge 145°)"}, "shortest_distances_of_other_pairs_Å": {"Ge–Ge": 3.22, "Ge–Si": 3.75}, "lowest_mixture_of_other_formulas": [{"formula": "Ge3F8", "space_group": "P2_1/c", "share_of_atoms": 0.5, "formation_energy_eV_per_atom": -2.425, "structure_is_from": "the Materials Project"}, {"formula": "SiF4", "space_group": "I-43m", "share_of_atoms": 0.455, "formation_energy_eV_per_atom": -3.401, "structure_is_from": "the Materials Project"}, {"formula": "Ge", "share_of_atoms": 0.045}], "energy_above_that_mixture_meV_per_atom": 30}, "notes_on_the_results": {"notes": ["Through its 5 F, Ge shares an edge with 1 Ge, and corners with 3 Si. Through its 6 F, Si shares corners with 6 Ge.", "The strongest bonds, judged by their lengths, form layers, and the shortest contact between those is F–F at 3.00 Å.", "No moments survive from a start with parallel spins.", "The band gap is indirect, from a point near k = (0.08, 0.56, −0.51) to the zone-boundary point k = (0.5, 0.5, −0.5). The least direct gap lies at the zone-boundary point k = (0.5, 0.5, −0.5). Here k is in the reciprocal axes of the conventional cell."]}, "run_times": {"relaxation_and_ground_state": ["The learned potential PET-MAD, first guess at the structure, which DFT may not use (11 atoms): 11 s on 4 vCPUs (Intel Xeon).", "r²SCAN+rVV10 single point (11 atoms, 64 k-points, spin-polarised): 10 s on 4 vCPUs (AMD EPYC).", "r²SCAN+rVV10 relaxation, 2 runs (11 atoms): 9 s (288 k-points, 2 steps) and 11 s (64 k-points, 9 steps) on 16 vCPUs (AMD EPYC).", "r²SCAN+rVV10 single point with band energies (11 atoms, 64 k-points, bands at 130 k-points): 7 s on 16 vCPUs (AMD EPYC).", "r²SCAN+rVV10 single point with band energies, 2 runs (11 atoms, 64 k-points): 10 s (bands at 30 k-points) and 12 s (bands at 59 k-points) on 4 vCPUs (AMD EPYC).", "Together these used 10 vCPU-minutes."]}}